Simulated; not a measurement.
{"formula": "Ti2Nb5Mo", "space_group": "I4/mmm", "property": "relaxed structure and formation energy", "method": {"name": "r²SCAN", "program": "dft", "known_error": "On alloys and other crystals with few anions or none in our tests, it missed measured formation enthalpies by 0.05 eV per atom and volumes by 1.5% on average. Its competing phases and elements may have used any of our builds. Put on one zero, their energies agreed within 0.13 meV per atom in nine of ten, but about one magnetic run in fifty ended in another state."}, "notes": ["A learned potential took the relaxation's first steps, and DFT finished it. No distortion of lower symmetry was looked for, except any that an order of spins or orbitals brings, so the crystal may be unstable against one.", "The hull is built from a list of measured and predicted phases of these elements, in the same method. Most of those were relaxed by a learned potential and then loosely by DFT, which in a few left the potential's cell as it was.", "In our tests the cohesive energies of 22 transition metals missed by 0.4 eV per atom on average, and a compound carries its elements' errors in proportion.", "The states at the Fermi level are averaged over about 0.1 eV.", "A label such as Nb1 counts that element's sites, in the structure's order.", "The formation energy is relative to ω-Ti (lower in r²SCAN than its usual form), bcc Nb and bcc Mo.", "Our list of phases has no other structure of this formula, so none was compared."], "caution": "Some of these results are doubtful; see the notes after them.", "values": {"formation_energy_eV_per_atom": 0.011, "energy_above_hull_meV_per_atom": 48, "cohesive_energy_eV_per_atom": 5.88, "band_gap_eV": 0.0, "states_at_fermi_level_per_eV_per_atom": 1.39, "unenhanced_sommerfeld_coefficient_mJ_per_K2_per_mol_of_atoms": 3.27, "density_g_per_cm3": 7.8, "volume_Å3_per_atom": 17.46, "magnetic_order": "antiferromagnetic", "kind_of_order_is_decided_in_this_method": true, "net_moment_μB_per_formula_unit": 0.0, "dimensions_of_bonding": 3, "is_polar": false, "nearest_neighbours_Å": {"Nb–Mo": 2.79, "Nb–Nb": 2.79, "Ti–Nb": 2.87}, "neighbours": {"Ti": "9 Nb (8 at 2.87 and 1 at 3.28 Å), 4 Ti at 3.26 Å and 1 Mo at 3.28 Å", "Nb1": "8 Nb at 2.79 Å, 4 Mo at 3.26 Å and 2 Ti at 3.28 Å", "Nb2": "8 Nb (2 at 2.79 and 6 at 3.15 to 3.41 Å), 2 Mo at 2.79 Å and 4 Ti at 2.87 Å", "Mo": "12 Nb (8 at 2.79 and 4 at 3.26 Å) and 2 Ti at 3.28 Å"}, "lowest_mixture_of_other_formulas": [{"formula": "Nb2Mo", "space_group": "I4/mmm", "share_of_atoms": 0.375, "formation_energy_eV_per_atom": -0.1, "structure_is_from": "Alexandria"}, {"formula": "Nb", "share_of_atoms": 0.375}, {"formula": "Ti", "share_of_atoms": 0.25}], "energy_above_that_mixture_meV_per_atom": 48}, "structure": {"cell": {"a": 4.615, "c": 13.117}, "sites": [["Ti", "4e", 0, 0, 0.2497], ["Nb", "2a", 0, 0, 0], ["Nb", "8g", 0, 0.5, 0.1202], ["Mo", "2b", 0, 0, 0.5]], "relaxed_in": "r²SCAN", "before_relaxation": {"source": "a calculated one from the Alexandria database", "space_group": "I4/mmm", "cell": {"a": 4.622, "c": 13.155}, "sites": [["Ti", "4e", 0, 0, 0.2501], ["Nb", "2a", 0, 0, 0], ["Nb", "8g", 0, 0.5, 0.1211], ["Mo", "2b", 0, 0, 0.5]]}}, "notes_on_the_results": {"notes": ["DFT often gives a metal weak moments that the real one lacks, so this one's may not be real."]}, "run_times": {"relaxation_and_ground_state": ["The learned potential PET-MAD, first guess at the structure, which DFT may not use (8 atoms): 16 s on 4 vCPUs (AMD EPYC).", "r²SCAN single point, 17 runs: from 7 s (8 atoms, 243 k-points, light settings) to 34 s (16 atoms, 128 k-points, spin-polarised, light settings) on 4 vCPUs (AMD EPYC), summing to 4.3 min.", "r²SCAN single point, 2 runs (16 atoms, spin-polarised): 13 s (128 k-points, light settings) and 19 s (392 k-points) on 16 vCPUs (AMD EPYC).", "r²SCAN relaxation, 7 runs: from 8 s (8 atoms, 256 k-points, spin-polarised, 5 steps) to 31 s (16 atoms, 392 k-points, spin-polarised, 4 steps) on 16 vCPUs (AMD EPYC), summing to 91 s.", "r²SCAN single point with band energies (16 atoms, 392 k-points, bands at 102 k-points, spin-polarised): 33 s on 16 vCPUs (AMD EPYC).", "Together these used 60 vCPU-minutes."]}}